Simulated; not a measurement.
{"formula": "Li3Ni2OsO6", "space_group": "C2/m", "property": "band gap", "method": {"name": "HSE06, without phonons or spin–orbit coupling", "program": "dft", "known_error": "In our tests on 44 magnetic insulators of 3d metals, HSE06 missed the measured gap, mostly an edge of absorption, by 0.7 eV on average, and was usually too wide."}, "notes": ["Whether the gap is direct is judged in the zone of the magnetic cell, which is twice as large as the crystal's primitive cell and folds its bands.", "Excitations within a partly filled d shell can absorb light far below this gap.", "Spin–orbit coupling, which is left out, may change this gap.", "An atomic sphere holds only a third to three quarters of a 4d or 5d ion's spin.", "The remaining notes are on the crystal's structure and ground state.", "The magnetic orders were compared without spin–orbit coupling, which is strong on Os, and can change which is lowest.", "r²SCAN+U can choose the wrong magnetic order, or give one to a crystal that really has none."], "caution": "Some of these results are doubtful; see the notes after them.", "values": {"band_gap_eV": 2.6, "gap_type": "indirect, but nearly direct", "least_direct_gap_eV": 2.61, "band_gap_with_spin_orbit_eV": null, "sizes_of_the_largest_moments_within_atomic_spheres_μB": {"Ni": 1.67, "Os": 1.49}}, "structure": {"cell": {"a": 5.156, "b": 8.912, "c": 5.083, "beta": 109.95}, "sites": [["Li", "2a", 0, 0, 0], ["Li", "4g", 0, 0.3294, 0], ["Ni", "4h", 0, 0.1666, 0.5], ["Os", "2d", 0, 0.5, 0.5], ["O", "4i", 0.2587, 0, 0.7288], ["O", "8j", 0.2369, 0.3409, 0.733]], "relaxed_in": "r²SCAN+U (U = 2.4 eV on Ni)", "starting_structure": "a calculated one from the Alexandria database"}, "ground_state": {"method": "r²SCAN+U", "program": "dft", "energy_above_hull_meV_per_atom": 1, "band_gap_eV": 1.37, "band_gap_with_spin_orbit_eV": 1.21, "magnetic_order": "antiferromagnetic"}, "notes_on_the_results": {"notes": ["HSE06 can hold up moments and open a false gap in a compound of a 4d or 5d metal that is really a metal, as many ruthenates and molybdates are.", "HSE06 with spin–orbit coupling isn't set up here for magnets. The change that the coupling makes in r²SCAN+U would leave a gap of 2.45 eV, but what it does to this partly filled shell there needn't hold in HSE06."]}, "run_times": {"this_property": ["HSE06 single point with band energies (24 atoms, 32 k-points, bands at 3 k-points, spin-polarised): 2.0 min on 16 vCPUs (Intel Xeon)."]}}